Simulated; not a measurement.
{"film": "amorphous Al₂SiO₅", "guest": "W", "method": "Plane-wave PAW DFT in our DFT code, at Γ, in fixed periodic cells with one added atom of the guest. Many starts were proposed by a learned potential, and r²SCAN found every structure here, with a cutoff of 330 eV, coarse grids and a held total spin. Energies are single points at those structures, with a free spin and the program's search for lower electronic states, in r²SCAN, r²SCAN+rVV10 and PBEsol at 570 eV, and in HSE06 and DD-PBE0 at 510 eV. (The cutoffs are smooth, and the program's warnings quote their upper ends, 10% higher.) Another method may prefer another site, spin or path than r²SCAN's. DD-PBE0 is PBE0 with 1/ε∞ of exact exchange, here 0.39. A full shell with a wide gap was tested for a magnetic state only in r²SCAN. There is no spin–orbit coupling, and no thermal or zero-point term. A cell's highest filled and lowest empty Kohn–Sham levels are given where they lie at the guest, shifted for its images, which can put them outside the gap.", "cells": "The film is modelled by 6 periodic cells, with no surface, which were chosen from 8 for a low energy, a wide gap and few dangling bonds. First the learned potential PET-MAD-S 1.6 quenched them from the melt at a median rate of about 70 K/ps, with springs to keep hot anions from pairing. r²SCAN, in an earlier build of our DFT code, then aged each by keeping whichever of over 100 local disturbances lowered it, and r²SCAN+rVV10 relaxed it to zero stress. This record uses 2 of them.", "check_against_measurements": "We found no measured energy of solution or charge level to check these against. Ten ions' bonds in silica, two silicate glasses and As₂Se₃ were a mean of 3.7% from those in X-ray absorption, and mostly too long, which missed our mark of 3%. The measured ions have compensating charges nearby, which these lack, and six are in a glass of another composition.", "known_errors": "Cells scatter by a median 0.14 eV, and in 10 trials another seed's first search moved the stablest energy by a mean of 0.15 eV (each about 6% of a typical one), and at worst by 0.65 eV. In cells four times as large, 9 energies at charge +1 moved by a mean of 0.02 eV (about 1%), 16 at +2 by 0.10 eV (2%), and 10 at higher charges by 0.25 eV (5%), and at worst by 0.53 eV. About a tenth of charged sites have a potential that is centred away from the guest, and can be further off. VASP's r²SCAN, at the same structures, differed from 21 energies of solution by a mean of 0.04 eV (1.5%). A search twice as hard found a site over 0.1 eV lower for 16 of 81 charges, and ended that much higher for 3. Real films have rarer and deeper sites, and other defects, than a few small cells do, and their density may differ.", "film_alone": {"atoms_in_a_cell": {"Al": 28, "O": 70, "Si": 14}, "density_g_per_cm3": 2.85, "r²SCAN_permittivity_at_Γ_as_a_median_of_three_cells": {"static": 6.53, "optical": 2.55}, "gap_at_Γ_eV": {"r²SCAN": 4.64, "r²SCAN+rVV10": 4.55, "PBEsol": 3.92, "HSE06": 5.75, "DD-PBE0": 7.94}}, "definitions": "An energy of solution is that of moving one atom from its own crystal (bcc W, relaxed in each semilocal method on a dense mesh), or from the vacuum, to the lowest site found in a cell. Any electrons go to or from the middle of that method's gap. A real contact sets another Fermi level, and each eV higher adds the charge × 1 eV, so a negative energy needn't mean that the metal dissolves. A charge is the whole cell's, and needn't be the guest's oxidation state. Its images are corrected by Kumagai and Oba's scheme. Charges from 0 to +3 were tried. A learned potential relaxed over 100 starts in a cell, in its voids and its bonds, and at each charge r²SCAN relaxed the lowest few and some others. In cell 1 r²SCAN also started from low sites found there for In, Ga and Mo. In cell 2 r²SCAN also started from low sites found there for Ni, Ir and Cu. The guest replaces no atom, so a slow reaction with the film could end lower. A charge has values only if r²SCAN leaves no loose electron, hole or spin in the film in at least half of the cells, though the film's own bonds may take up or give a pair of electrons. A level under 0 or over the gap lies in a band. Two of the film's atoms count as bonded up to 0.33 Å over their covalent radii's sum, unless both are Si, Ge, B or P and they share two or more N, O or C neighbours. A bond is listed as broken or made only if their distance also changes by over 0.5 Å, and a metal's contacts with metals, Si or Ge aren't listed.", "stablest_charge_at_mid-gap": {"r²SCAN": "+2", "r²SCAN+rVV10": "+2", "PBEsol": "+2", "HSE06": "+3", "DD-PBE0": "+3"}, "its_mean_energy_of_solution_eV": {"from_its_crystal": {"r²SCAN": 4.14, "r²SCAN+rVV10": 3.94, "PBEsol": 4.12}, "from_the_free_atom": {"r²SCAN": -3.79, "r²SCAN+rVV10": -4.42, "PBEsol": -5.03, "HSE06": -4.13, "DD-PBE0": -4.8}}, "references'_moments_μB": {"the_free_atom": 6.0}, "mean_charge_levels_over_the_valence_edge_eV": {"r²SCAN": {"+3/+2": 2.06, "+2/+1": 2.55, "+1/0": 2.78}, "r²SCAN+rVV10": {"+3/+2": 2.01, "+2/+1": 2.53, "+1/0": 2.79}, "PBEsol": {"+3/+2": 1.43, "+2/+1": 2.27, "+1/0": 2.87}, "HSE06": {"+3/+2": 3.17, "+2/+1": 3.39, "+1/0": 3.56}, "DD-PBE0": {"+3/0": 4.73}}, "methods_agree_on": {"the_stablest_charge": false, "the_sign_from_its_crystal": true, "the_sign_from_the_free_atom": true}, "by_charge": {"0": {"mean_from_its_crystal_eV": {"r²SCAN": 4.83, "r²SCAN+rVV10": 4.71, "PBEsol": 5.33}, "mean_from_the_free_atom_eV": {"r²SCAN": -3.1, "r²SCAN+rVV10": -3.65, "PBEsol": -3.82, "HSE06": -2.63, "DD-PBE0": -2.51}, "r²SCAN_lowest_sites": {"cell 1": {"from_its_crystal_eV": 5.06, "film's_bonds_changed": {"broken": {"Al–O": 13, "Si–O": 1}, "made": {"Al–O": 11}}, "neighbours_Å": "O 2.11, O 2.16, O 2.19, O 2.21", "guest's_Bader_charge_e": 1.46, "cell's_moment_μB": 4.0, "guest's_Hirshfeld_moment_μB": 3.3, "highest_filled_level": {"over_the_film's_valence_edge_eV": 1.7, "share_on_the_guest": 0.75}, "lowest_empty_level": {"over_the_film's_valence_edge_eV": 4.08, "share_on_the_guest": 0.47}}, "cell 2": {"film's_bonds_changed": {"broken": {"Al–O": 3, "Si–O": 1}, "made": {"Al–O": 6}}, "neighbours_Å": "O 2.05, O 2.19, O 2.28, Si 2.43", "guest's_Bader_charge_e": 1.09, "cell's_moment_μB": 4.0, "guest's_Hirshfeld_moment_μB": 3.19, "highest_filled_level": {"over_the_film's_valence_edge_eV": 2.89, "share_on_the_guest": 0.74}, "atoms_within_3.6_Å_of_the_guest_xyz": "O -1.80 0.52 -0.83; O 1.99 -0.66 0.63; O 0.47 0.67 -2.13; Si -0.88 0.50 2.21; O 2.51 1.54 -0.89; Al 0.95 2.42 -1.88; Si 0.29 -0.58 -3.16; Al -2.54 -0.50 -2.06; Al 3.33 -0.13 -0.52; O 1.15 -1.83 -2.68; O -2.59 0.75 2.19; O -0.19 1.72 3.03; Si 2.46 -1.34 2.09; O 1.10 3.34 -0.11; O -0.82 3.03 -1.67; O -1.22 -0.89 3.24; Al -2.52 2.19 -1.29"}}}, "+1": {"mean_from_its_crystal_eV": {"r²SCAN": 4.37, "r²SCAN+rVV10": 4.19, "PBEsol": 4.42}, "mean_from_the_free_atom_eV": {"r²SCAN": -3.56, "r²SCAN+rVV10": -4.16, "PBEsol": -4.72, "HSE06": -3.32, "DD-PBE0": -3.2}, "r²SCAN_lowest_sites": {"cell 1": {"from_its_crystal_eV": 4.67, "charge_correction_in_that_eV": 0.32, "film's_bonds_changed": {"broken": {"Al–O": 3, "Si–O": 1}, "made": {"Al–O": 4}}, "neighbours_Å": "O 2.15, O 2.17, O 2.24, O 2.31, O 2.46, Si 2.53, O 2.83", "guest's_Bader_charge_e": 1.53, "cell's_moment_μB": 3.0, "guest's_Hirshfeld_moment_μB": 2.43, "highest_filled_level": {"over_the_film's_valence_edge_eV": 1.27, "share_on_the_guest": 0.68}, "lowest_empty_level": {"over_the_film's_valence_edge_eV": 3.53, "share_on_the_guest": 0.64}}, "cell 2": {"charge_correction_in_that_eV": 0.31, "film's_bonds_changed": {"broken": {"Al–O": 4, "Si–O": 1}, "made": {"Al–O": 7}}, "neighbours_Å": "O 2.01, O 2.14, O 2.19, O 2.32, Si 2.56", "guest's_Bader_charge_e": 1.59, "cell's_moment_μB": 3.0, "guest's_Hirshfeld_moment_μB": 2.45, "highest_filled_level": {"over_the_film's_valence_edge_eV": 1.63, "share_on_the_guest": 0.66}, "lowest_empty_level": {"over_the_film's_valence_edge_eV": 3.45, "share_on_the_guest": 0.62}}}}, "+2": {"mean_from_its_crystal_eV": {"r²SCAN": 4.14, "r²SCAN+rVV10": 3.94, "PBEsol": 4.12}, "mean_from_the_free_atom_eV": {"r²SCAN": -3.79, "r²SCAN+rVV10": -4.42, "PBEsol": -5.03, "HSE06": -3.84, "DD-PBE0": -3.97}, "r²SCAN_lowest_sites": {"cell 1": {"from_its_crystal_eV": 3.71, "charge_correction_in_that_eV": 0.59, "film's_bonds_changed": {"broken": {"Al–O": 13}, "made": {"Al–O": 8}}, "neighbours_Å": "O 2.10, O 2.16, O 2.16, O 2.17, O 2.40, O 2.42, Al 2.48", "guest's_Bader_charge_e": 1.33, "cell's_moment_μB": 2.0, "guest's_Hirshfeld_moment_μB": 1.65, "highest_filled_level": {"over_the_film's_valence_edge_eV": 1.19, "share_on_the_guest": 0.67}, "lowest_empty_level": {"over_the_film's_valence_edge_eV": 3.53, "share_on_the_guest": 0.59}}}}, "+3": {"mean_from_its_crystal_eV": {"r²SCAN": 4.4, "r²SCAN+rVV10": 4.2, "PBEsol": 4.64}, "mean_from_the_free_atom_eV": {"r²SCAN": -3.53, "r²SCAN+rVV10": -4.15, "PBEsol": -4.5, "HSE06": -4.13, "DD-PBE0": -4.8}, "r²SCAN_lowest_sites": {"cell 1": {"from_its_crystal_eV": 3.94, "charge_correction_in_that_eV": 1.57, "film's_bonds_changed": {"broken": {"Al–O": 8}, "made": {"Al–O": 7, "Si–O": 1}}, "neighbours_Å": "O 2.06, O 2.13, O 2.15, O 2.26, O 2.32, O 2.44", "guest's_Bader_charge_e": 1.98, "cell's_moment_μB": 3.0, "guest's_Hirshfeld_moment_μB": 2.46, "highest_filled_level": {"over_the_film's_valence_edge_eV": 0.66, "share_on_the_guest": 0.68}}, "cell 2": {"charge_correction_in_that_eV": 2.08, "film's_bonds_changed": {"broken": {"Al–O": 3, "Si–O": 1}, "made": {"Si–O": 1}}, "neighbours_Å": "O 2.13, O 2.14, O 2.24, O 2.24, O 2.25, O 2.28", "guest's_Bader_charge_e": 2.03, "cell's_moment_μB": 3.0, "guest's_Hirshfeld_moment_μB": 2.48, "highest_filled_level": {"over_the_film's_valence_edge_eV": 0.8, "share_on_the_guest": 0.7}, "atoms_within_3.6_Å_of_the_guest_xyz": "O 1.41 -0.55 -1.51; O -1.63 0.63 1.23; O 1.72 -0.53 1.33; O 0.07 -2.17 0.57; O -1.76 0.16 -1.39; O 0.11 2.23 0.43; Si 1.56 -2.19 1.30; Al -1.55 2.38 1.01; Al 0.76 -0.90 -3.16; Al -2.84 -0.40 1.91; Al 1.56 3.01 1.04; O -1.04 -1.60 -3.00; Al -1.40 -3.14 1.01; Al -2.98 1.42 -1.41"}}}}, "doubts": ["The cells are too small for a higher charge, which may be stabler.", "Some of these results are doubtful; see the notes after them."], "notes_on_the_results": {"doubts": ["At charge 0, the cells' sites rank quite differently in PBEsol and DD-PBE0 than in r²SCAN, so the mean there is probably too high, and its levels unsure.", "At charge +2, the cells' sites rank quite differently in PBEsol and DD-PBE0 than in r²SCAN, so the mean there is probably too high, and its levels unsure."]}, "run_times": ["the guest's starting places, by geometry alone, 2 runs: 6 s each on 4 vCPUs (AMD EPYC 9755).", "relaxations with a learned potential, and not DFT, 16 runs (113 atoms): 7 to 22 s each on one shared H100.", "relaxations at each charge, in r²SCAN at the searches' cutoff, in our DFT code, 2 runs (113 atoms): 258 to 260 s each on one H100.", "relaxations at each charge, in r²SCAN at the searches' cutoff, in our DFT code, 10 runs (113 atoms): 555 to 2,348 s each on 4 vCPUs (AMD EPYC, AMD EPYC 9755, Intel Xeon).", "relaxations of the film with the guest taken out, in r²SCAN at the searches' cutoff, in our DFT code, 3 runs (112 atoms): 186 to 1,003 s each on 4 vCPUs (AMD EPYC 9755).", "single points in r²SCAN, with the search for lower states, in our DFT code, 3 runs (112 atoms): 73 to 151 s each on 8 vCPUs (AMD EPYC 9755).", "single points in r²SCAN, then r²SCAN+rVV10, then PBEsol, with the search for lower states, in our DFT code, 10 runs (112 to 113 atoms): 40 to 355 s each on 8 vCPUs (AMD EPYC, AMD EPYC 9755).", "single points in HSE06, then DD-PBE0, with the search for lower states, in our DFT code, 2 runs (112 atoms): 13 to 15 s each on one H200.", "single points in HSE06, then DD-PBE0, with the search for lower states, in our DFT code, 8 runs (113 atoms): 26 to 56 s each on one H100.", "the free atom in r²SCAN, in our DFT code (1 atoms): 44 s on 8 vCPUs (AMD EPYC).", "the free atom in r²SCAN+rVV10, in our DFT code (1 atoms): 45 s on 8 vCPUs (AMD EPYC).", "the free atom in PBEsol, in our DFT code (1 atoms): 18 s on 8 vCPUs (AMD EPYC).", "the free atom in HSE06, in our DFT code (1 atoms): 46 s on 8 vCPUs (AMD EPYC).", "the free atom in DD-PBE0, in our DFT code (1 atoms): 83 s on 8 vCPUs (AMD EPYC 9755).", "the guest's own crystal, relaxed in r²SCAN, in our DFT code (1 atoms): 10 s on 8 vCPUs (AMD EPYC).", "the guest's own crystal, relaxed in r²SCAN+rVV10, in our DFT code (1 atoms): 9 s on 8 vCPUs (AMD EPYC).", "the guest's own crystal, relaxed in PBEsol, in our DFT code (1 atoms): 8 s on 8 vCPUs (AMD EPYC)."]}